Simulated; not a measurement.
{"formula": "La2SbO5F", "space_group": "P2_1/c", "property": "electric field gradients and quadrupole couplings", "method": {"name": "r²SCAN", "program": "dft", "known_error": "In our tests on 74 crystals, 83 quadrupole couplings of various elements lay typically 10% from the measured ones, and within 25% four times in five, though small ones can be far off."}, "notes": ["The gradients are for atoms at rest. Vzz is the tensor's principal value of largest size. A coupling is the size of eQVzz/h, for the isotope's tabulated quadrupole moment Q (Stone, IAEA, INDC(NDS)-0833, 2021). A site's number counts its element's sites in the structure's order.", "Spin–orbit coupling is left out, which can move the gradients at and beside Sb. In our tests it moved some heavy elements' by next to nothing, and Bi's in Bi₂Se₃ by over half.", "The remaining notes are on the crystal's structure and ground state.", "The gap in r²SCAN is typically 20 to 30% too narrow, by our tests."], "caution": "Some of these results are doubtful; see the notes after them.", "structure": {"cell": {"a": 7.101, "b": 6.702, "c": 12.071, "beta": 122.01}, "sites": [["La", "4e", 0.0298, 0.2167, 0.411], ["La", "4e", 0.4098, 0.088, 0.286], ["Sb", "4e", 0.2902, 0.6454, 0.4289], ["O", "4e", 0.0103, 0.0696, 0.2103], ["O", "4e", 0.2322, 0.5528, 0.5642], ["O", "4e", 0.272, 0.5819, 0.9769], ["O", "4e", 0.3496, 0.7316, 0.2935], ["O", "4e", 0.378, 0.1487, 0.9278], ["F", "4e", 0.2219, 0.1164, 0.6441]], "relaxed_in": "r²SCAN", "starting_structure": "a guess, made by putting other elements into another crystal's structure, and relaxing or resizing it with learned potentials"}, "values": {"sites": {"La1": {"Vzz_1e21_V_per_m2": 14.8, "asymmetry": 0.71, "isotope": "139La", "quadrupole_coupling_size_MHz": 73.5, "highest_NQR_line_MHz": 14.9}, "La2": {"Vzz_1e21_V_per_m2": -6.67, "asymmetry": 0.76, "isotope": "139La", "quadrupole_coupling_size_MHz": 33.2, "highest_NQR_line_MHz": 6.69}, "Sb": {"Vzz_1e21_V_per_m2": 6.4, "asymmetry": 0.12, "Vzz_axis": "at 56° to its shortest bond (to O)", "isotope": "121Sb", "quadrupole_coupling_size_MHz": 84.0, "highest_NQR_line_MHz": 25.1}, "O1": {"Vzz_1e21_V_per_m2": 8.09, "asymmetry": 0.46, "isotope": "17O", "quadrupole_coupling_size_MHz": 5.01, "highest_NQR_line_MHz": 1.45}, "O2": {"Vzz_1e21_V_per_m2": 7.44, "asymmetry": 0.32, "isotope": "17O", "quadrupole_coupling_size_MHz": 4.6, "highest_NQR_line_MHz": 1.35}, "O3": {"Vzz_1e21_V_per_m2": 8.17, "asymmetry": 0.1, "isotope": "17O", "quadrupole_coupling_size_MHz": 5.06, "highest_NQR_line_MHz": 1.51}, "O4": {"Vzz_1e21_V_per_m2": 7.98, "asymmetry": 0.17, "isotope": "17O", "quadrupole_coupling_size_MHz": 4.94, "highest_NQR_line_MHz": 1.47}, "O5": {"Vzz_1e21_V_per_m2": -7.29, "asymmetry": 0.6, "isotope": "17O", "quadrupole_coupling_size_MHz": 4.51, "highest_NQR_line_MHz": 1.28}, "F": {"Vzz_1e21_V_per_m2": -2.94, "asymmetry": 0.82}}}, "ground_state": {"method": "r²SCAN", "program": "dft", "energy_above_hull_meV_per_atom": 0, "magnetic_order": "none"}, "notes_on_the_results": {"notes": ["Among the atoms of Sb, Vzz lies along 2 different directions.", "By Löwdin's projections, Sb's p orbital along the axis of Vzz holds 0.59 electrons, and the two across it 0.60 each on average. These counts move charge from anions to cations, so they compare only between sites with like neighbours, and to about 0.03 electron. In our tests an imbalance of under 0.2 electron followed the gradient poorly.", "Where the asymmetry is near 1, Vzz's sign and axis say little."]}, "run_times": {"this_property": ["r²SCAN single point with electric field gradients (36 atoms, 90 k-points): 15 s on 16 vCPUs (AMD EPYC).", "r²SCAN single point (36 atoms, 90 k-points): 26 s on 16 vCPUs (AMD EPYC).", "Together these used 11 vCPU-minutes."]}}